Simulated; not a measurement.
{"material": "amorphous In₀.₈Si₀.₂O₁.₆ on Si", "family": "amorphous insulators on silicon, germanium and other cubic channels", "design": {"channel": "Si", "host": "In", "guest": "Si", "share": 0.2, "nitrogen": 0}, "what": "one cell of amorphous In₀.₈Si₀.₂O₁.₆", "formula": "In36O72Si9", "method": "Quenched from the melt with the learned potential PET-MAD, which also gave the vibrations, and relaxed with its cell in r²SCAN (our DFT code). The gap with vibrations is from one snapshot, so its difference from the gap at rest is noisy. A gap is at Γ. It passes over one filled level for every 20 anions, and up to as many empty ones that are spread over fewer than ten atoms. The optical permittivity is from r²SCAN in VASP.", "check_against_measurements": {"summary": "This method failed its check, against internal photoemission from one group on 12 channels and photoemission from seven groups on silicon. Between channels, a change in the insulator's conduction edge over the channel's valence edge was 0.68 eV off (root mean square), where 0.5 was allowed and predicting no change gives 0.70. A change of insulator was 0.69 eV off for electrons, against 0.64, and 0.87 for holes, against 0.92. Without silica, both were about twice as far off as predicting no change. Against internal photoemission, the conduction edges of insulators other than silica lay 0.5 eV too low on silicon, on average, and 0.5 eV too high on germanium. Barriers for holes were 0.7 eV too high on average, and Al₂O₃'s and HfO₂'s on silicon 0.9 to 2.3 eV too high. Nine of the alloy channels weren't compared, SiGe among them. The channel's gap, which the barrier for electrons subtracts, is unchecked, as are the density, the permittivity and the bonds.", "properties": {}}, "caveats": ["By our own rule, a cell is partly crystallised if its cations' strongest Bragg peak is over half a perfect crystal's. Glassy ones have 0.15 to 0.4 of it, and some lie between.", "The hybrid's gaps of these glasses can miss those of real films by about 2 eV either way. Silica's is 9.9 eV against a measured 8.9 (Afanas'ev and Stesmans, 2000)."], "quench_ps": 14.1, "partly_crystallised": false, "density_g_cm3": 5.7, "optical_permittivity_zz": 3.693, "gap_ev": {"r2scan": 1.813, "hse06": 2.857, "dielectric_dependent_pbe0": 3.788, "dielectric_dependent_pbe0_with_vibrations": 3.565}, "cations": {"In": {"anions_around": 5.417, "median_bond_angstrom": 2.155}, "Si": {"anions_around": 4.0, "median_bond_angstrom": 1.637}}, "largest_force_left_ev_angstrom": 0.042, "structure_from_learned_potential": {"lattice_angstrom": [[11.714, 0.0, 0.0], [0.0, 11.714, 0.0], [0.0, 0.0, 11.714]], "sites_fractional": [["O", 0.3653, 0.118, 0.687], ["O", 0.2878, 0.2327, 0.9001], ["O", 0.6921, 0.5083, 0.1025], ["O", 0.8326, 0.8233, 0.3653], ["O", 0.1768, 0.4994, 0.832], ["O", 0.1143, 0.1424, 0.7655], ["O", 0.3533, 0.0155, 0.9827], ["In", 0.3799, 0.3377, 0.2684], ["O", 0.1971, 0.2002, 0.2962], ["O", 0.0691, 0.702, 0.832], ["O", 0.3774, 0.3151, 0.4473], ["O", 0.8573, 0.8615, 0.7965], ["O", 0.996, 0.3505, 0.9497], ["O", 0.5764, 0.8581, 0.0441], ["In", 0.0091, 0.8501, 0.8886], ["O", 0.4328, 0.4071, 0.8828], ["In", 0.0437, 0.645, 0.5505], ["In", 0.5173, 0.7204, 0.9582], ["O", 0.4228, 0.1579, 0.2213], ["Si", 0.9984, 0.3716, 0.5236], ["O", 0.1215, 0.4158, 0.4716], ["In", 0.3336, 0.1642, 0.5233], ["Si", 0.7779, 0.6162, 0.0734], ["In", 0.2336, 0.6661, 0.7806], ["In", 0.4299, 0.8889, 0.4099], ["O", 0.4847, 0.8366, 0.5809], ["In", 0.282, 0.4853, 0.5185], ["O", 0.7377, 0.1413, 0.5893], ["O", 0.4016, 0.6853, 0.7183], ["In", 0.4144, 0.1957, 0.035], ["In", 0.8039, 0.0466, 0.7254], ["In", 0.7594, 0.8701, 0.0001], ["O", 0.9115, 0.1293, 0.0644], ["O", 0.7365, 0.6979, 0.9712], ["Si", 0.6839, 0.2658, 0.5961], ["Si", 0.1661, 0.2421, 0.1701], ["In", 0.0143, 0.5403, 0.895], ["O", 0.9618, 0.058, 0.618], ["O", 0.5883, 0.1002, 0.0957], ["O", 0.574, 0.5779, 0.8797], ["In", 0.5945, 0.6857, 0.5288], ["O", 0.5478, 0.2723, 0.6255], ["In", 0.2605, 0.4064, 0.954], ["O", 0.3174, 0.767, 0.3486], ["O", 0.5477, 0.9755, 0.2955], ["In", 0.426, 0.2637, 0.7668], ["O", 0.7738, 0.6941, 0.1894], ["O", 0.143, 0.1407, 0.0799], ["O", 0.7739, 0.9136, 0.6029], ["In", 0.0346, 0.1616, 0.9336], ["In", 0.263, 0.0442, 0.8123], ["In", 0.2123, 0.9553, 0.0742], ["In", 0.8575, 0.3381, 0.8225], ["O", 0.8787, 0.51, 0.7879], ["O", 0.3177, 0.0224, 0.4241], ["O", 0.438, 0.578, 0.4807], ["O", 0.7236, 0.7048, 0.6762], ["In", 0.1363, 0.0577, 0.3815], ["O", 0.9349, 0.868, 0.0427], ["O", 0.0072, 0.2919, 0.6401], ["In", 0.6455, 0.3681, 0.2231], ["In", 0.1507, 0.7961, 0.308], ["O", 0.9284, 0.4989, 0.2635], ["O", 0.7511, 0.3509, 0.6826], ["O", 0.4129, 0.6471, 0.1278], ["O", 0.1109, 0.9547, 0.221], ["In", 0.4725, 0.5258, 0.7459], ["In", 0.9124, 0.3889, 0.1141], ["O", 0.6929, 0.3273, 0.4693], ["O", 0.0725, 0.3428, 0.1801], ["O", 0.2996, 0.8802, 0.7336], ["O", 0.7343, 0.3218, 0.9561], ["O", 0.0853, 0.8983, 0.4428], ["Si", 0.2863, 0.6647, 0.0671], ["O", 0.9413, 0.4964, 0.5562], ["In", 0.4215, 0.623, 0.306], ["O", 0.1505, 0.1515, 0.5387], ["In", 0.9134, 0.9326, 0.4813], ["O", 0.5985, 0.5232, 0.6229], ["O", 0.5125, 0.8544, 0.8129], ["Si", 0.5509, 0.1007, 0.2324], ["O", 0.9212, 0.0659, 0.3498], ["O", 0.6307, 0.1874, 0.3052], ["O", 0.5205, 0.1679, 0.8892], ["Si", 0.4244, 0.8243, 0.7085], ["O", 0.2782, 0.4945, 0.3192], ["In", 0.5283, 0.4127, 0.4953], ["O", 0.1247, 0.9785, 0.9175], ["O", 0.2127, 0.7731, 0.1219], ["In", 0.8052, 0.2065, 0.368], ["O", 0.5563, 0.7539, 0.3613], ["In", 0.8583, 0.6429, 0.3412], ["O", 0.21, 0.5489, 0.0657], ["O", 0.5101, 0.3405, 0.1061], ["O", 0.2011, 0.622, 0.6069], ["O", 0.9351, 0.7671, 0.6036], ["O", 0.9386, 0.3003, 0.4265], ["O", 0.8806, 0.1631, 0.8342], ["In", 0.6813, 0.8444, 0.2663], ["In", 0.9323, 0.9931, 0.1793], ["In", 0.5326, 0.9929, 0.9297], ["In", 0.1005, 0.483, 0.2972], ["O", 0.0538, 0.6574, 0.3697], ["In", 0.5913, 0.4274, 0.972], ["O", 0.5213, 0.4497, 0.3135], ["O", 0.2798, 0.312, 0.1192], ["Si", 0.0557, 0.1579, 0.6407], ["O", 0.9022, 0.5577, 0.0391], ["O", 0.797, 0.2881, 0.2], ["O", 0.3286, 0.7023, 0.938], ["Si", 0.8197, 0.8021, 0.6739], ["In", 0.7798, 0.5301, 0.6365], ["O", 0.3666, 0.4132, 0.6589], ["O", 0.7592, 0.9608, 0.1601], ["In", 0.7438, 0.1526, 0.0116], ["O", 0.7413, 0.5985, 0.4652], ["O", 0.7125, 0.0132, 0.8952]]}, "structure_after_r2scan": {"lattice_angstrom": [[12.079, 0.156, 0.363], [0.156, 11.738, 0.093], [0.363, 0.093, 11.391]], "sites_fractional": [["O", 0.3598, 0.1314, 0.6735], ["O", 0.2913, 0.2335, 0.8972], ["O", 0.6823, 0.504, 0.0978], ["O", 0.8864, 0.8342, 0.3308], ["O", 0.1684, 0.4931, 0.8498], ["O", 0.109, 0.1502, 0.7727], ["O", 0.3547, 0.0186, 0.9905], ["In", 0.3885, 0.3437, 0.2656], ["O", 0.1919, 0.1997, 0.3001], ["O", 0.0684, 0.697, 0.8231], ["O", 0.3768, 0.3158, 0.4503], ["O", 0.8699, 0.8524, 0.8035], ["O", 0.9785, 0.3482, 0.9542], ["O", 0.5621, 0.8522, 0.0544], ["In", 0.0259, 0.8516, 0.884], ["O", 0.4306, 0.4073, 0.8872], ["In", 0.0451, 0.6341, 0.5511], ["In", 0.5196, 0.7134, 0.9624], ["O", 0.4261, 0.1626, 0.2348], ["Si", 0.9987, 0.3733, 0.5174], ["O", 0.1208, 0.4196, 0.4672], ["In", 0.3186, 0.1602, 0.5056], ["Si", 0.7635, 0.6121, 0.0735], ["In", 0.2319, 0.6506, 0.7814], ["In", 0.4219, 0.8876, 0.4133], ["O", 0.49, 0.8386, 0.5806], ["In", 0.2804, 0.4775, 0.5164], ["O", 0.7459, 0.1535, 0.5824], ["O", 0.3932, 0.6893, 0.7133], ["In", 0.4171, 0.1919, 0.0354], ["In", 0.8048, 0.0555, 0.7231], ["In", 0.7769, 0.861, 0.9788], ["O", 0.9077, 0.1039, 0.0731], ["O", 0.7192, 0.6975, 0.9729], ["Si", 0.69, 0.2789, 0.5939], ["Si", 0.1687, 0.2447, 0.1714], ["In", 0.0023, 0.5372, 0.8885], ["O", 0.9637, 0.0621, 0.6279], ["O", 0.585, 0.0969, 0.093], ["O", 0.5744, 0.5731, 0.874], ["In", 0.5922, 0.6887, 0.5195], ["O", 0.5579, 0.2848, 0.631], ["In", 0.2623, 0.405, 0.9625], ["O", 0.3193, 0.7672, 0.3515], ["O", 0.543, 0.9777, 0.3003], ["In", 0.424, 0.2659, 0.7603], ["O", 0.7561, 0.688, 0.1934], ["O", 0.1411, 0.1483, 0.0795], ["O", 0.7838, 0.9155, 0.6103], ["In", 0.0247, 0.1621, 0.9444], ["In", 0.2651, 0.0601, 0.8141], ["In", 0.2119, 0.9595, 0.0773], ["In", 0.8482, 0.338, 0.8275], ["O", 0.8725, 0.5095, 0.7885], ["O", 0.304, 0.0146, 0.4168], ["O", 0.4354, 0.5782, 0.4855], ["O", 0.7284, 0.7089, 0.6947], ["In", 0.1208, 0.0606, 0.3818], ["O", 0.9387, 0.8469, 0.041], ["O", 0.001, 0.2961, 0.6423], ["In", 0.648, 0.3592, 0.2207], ["In", 0.1581, 0.8031, 0.3176], ["O", 0.9488, 0.5156, 0.2629], ["O", 0.7539, 0.3596, 0.6803], ["O", 0.4146, 0.6461, 0.1236], ["O", 0.1049, 0.9539, 0.2241], ["In", 0.4715, 0.5318, 0.7451], ["In", 0.9225, 0.3998, 0.1304], ["O", 0.696, 0.3364, 0.4609], ["O", 0.085, 0.3543, 0.1728], ["O", 0.3086, 0.8972, 0.737], ["O", 0.7173, 0.3051, 0.9553], ["O", 0.0909, 0.9022, 0.4597], ["Si", 0.2883, 0.6625, 0.0729], ["O", 0.9365, 0.4972, 0.55], ["In", 0.4231, 0.6227, 0.308], ["O", 0.1443, 0.1541, 0.5387], ["In", 0.9203, 0.9257, 0.4819], ["O", 0.6017, 0.5316, 0.6162], ["O", 0.5068, 0.8441, 0.8197], ["Si", 0.5503, 0.1034, 0.2364], ["O", 0.9209, 0.0648, 0.3544], ["O", 0.6369, 0.1831, 0.2986], ["O", 0.5133, 0.1579, 0.8775], ["Si", 0.4228, 0.826, 0.713], ["O", 0.2897, 0.4951, 0.3199], ["In", 0.524, 0.4149, 0.4979], ["O", 0.1298, 0.9786, 0.9202], ["O", 0.2209, 0.7762, 0.1246], ["In", 0.8122, 0.208, 0.3737], ["O", 0.5478, 0.7506, 0.3501], ["In", 0.8692, 0.6594, 0.3294], ["O", 0.214, 0.5488, 0.0949], ["O", 0.5097, 0.3356, 0.1105], ["O", 0.1961, 0.6099, 0.6095], ["O", 0.9327, 0.7599, 0.5975], ["O", 0.9439, 0.2998, 0.4229], ["O", 0.8736, 0.1615, 0.8439], ["In", 0.6397, 0.8383, 0.2189], ["In", 0.9203, 0.9594, 0.1917], ["In", 0.533, 0.9873, 0.9306], ["In", 0.1209, 0.501, 0.2786], ["O", 0.0721, 0.6588, 0.369], ["In", 0.5863, 0.4218, 0.9683], ["O", 0.5258, 0.4501, 0.3131], ["O", 0.2864, 0.307, 0.1216], ["Si", 0.0512, 0.1624, 0.6474], ["O", 0.8892, 0.5612, 0.0385], ["O", 0.8062, 0.2963, 0.2073], ["O", 0.3249, 0.6805, 0.9338], ["Si", 0.8243, 0.7993, 0.6815], ["In", 0.778, 0.5411, 0.636], ["O", 0.3712, 0.4211, 0.6611], ["O", 0.7528, 0.9485, 0.1422], ["In", 0.7494, 0.1359, 0.0149], ["O", 0.7527, 0.6299, 0.4667], ["O", 0.7092, 0.0051, 0.8872]]}, "run_times": ["r²SCAN and HSE06 on the channel's crystal in our DFT code (8 atoms): 26 s on 16 vCPUs (Intel Xeon).", "melt, quench and vibrations of the glass with PET-MAD, 6 runs (117 atoms): 1,659 to 2,165 s each on 4 vCPUs (AMD EPYC).", "r²SCAN relaxation of the glass in our DFT code, 6 runs (117 atoms): 215 to 881 s each on 16 vCPUs (AMD EPYC, Intel Xeon).", "levels of the glass in our DFT code, once with HSE06 and twice with dielectric-dependent PBE0, 6 runs (117 atoms): 331 to 595 s each on 16 vCPUs (AMD EPYC, Intel Xeon).", "melt and quench of the insulator on the channel with PET-MAD, 10 runs (234 atoms): 634 to 1,646 s each on 16 vCPUs (Intel Xeon).", "r²SCAN relaxation of the stack in our DFT code, 10 runs (234 atoms): 131 to 443 s each on 16 vCPUs (AMD EPYC, Intel Xeon)."]}